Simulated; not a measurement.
{"formula": "Rb2NaFeO3", "space_group": "Cmme", "property": "band gap", "method": {"name": "HSE06, without phonons or spin–orbit coupling", "program": "dft", "known_error": "In our tests on 44 magnetic insulators of 3d metals, HSE06 missed the measured gap, mostly an edge of absorption, by 0.7 eV on average, and was usually too wide."}, "notes": ["Whether the gap is direct is judged in the zone of the magnetic cell, which is twice as large as the crystal's primitive cell and folds its bands.", "Excitations within a partly filled d shell can absorb light far below this gap.", "The remaining notes are on the crystal's structure and ground state.", "r²SCAN+U can choose the wrong magnetic order, or give one to a crystal that really has none."], "structure": {"cell": {"a": 6.255, "b": 11.303, "c": 6.879}, "sites": [["Rb", "4a", 0.25, 0, 0], ["Rb", "4g", 0, 0.25, 0.3449], ["Na", "4b", 0.25, 0, 0.5], ["Fe", "4g", 0, 0.25, 0.8364], ["O", "4e", 0.25, 0.25, 0], ["O", "8m", 0, 0.1107, 0.6879]], "relaxed_in": "r²SCAN+U (U = 2.5 eV on Fe)", "starting_structure": "a calculated one from the Open Quantum Materials Database"}, "values": {"band_gap_eV": 4.1, "gap_type": "indirect", "least_direct_gap_eV": 4.14, "sizes_of_the_largest_moments_within_atomic_spheres_μB": {"Fe": 3.72, "O": 0.2}}, "ground_state": {"method": "r²SCAN+U", "program": "dft", "energy_above_hull_meV_per_atom": 0, "band_gap_eV": 3.24, "magnetic_order": "antiferromagnetic"}, "run_times": {"this_property": ["HSE06 single point with band energies (28 atoms, 16 k-points, bands at 5 k-points, spin-polarised): 85 s on 16 vCPUs (Intel Xeon)."]}}